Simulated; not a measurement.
{"formula": "BaNiF6", "space_group": "R-3m", "property": "point defect", "of": {"defect": "Ni vacancy"}, "method": {"name": "r²SCAN supercell at one k-point, searched from several starting structures in PBEsol, corrected for its size, and set against HSE06's band edges", "program": "VASP 6.6.1, with our DFT code for the band edges and the permittivity, and pydefect 0.10.1 for the correction", "known_error": "This sort of defect wasn't checked systematically, but donors' levels deeper than 0.1 eV were 0.4 eV from measured ones on average, and anion vacancies' 0.6 eV; formation energies were 0.5 eV off for Schottky and Frenkel pairs, nearly all in halides, and a like calculation of neutral oxygen vacancies was 0.8 eV off."}, "notes": ["Charges from +2 to −4 were calculated, in a supercell of 64 atoms whose images lie 9.6 Å apart. There, at one mean-value k-point, away from Γ, VASP relaxed 47 defect structures with PBEsol, and then, with r²SCAN, the best at each charge that the defect held. A relaxation stops, often at its first step in the second functional, once it is predicted to gain under 4 meV more in the first or 8 meV in the second, and that gain is counted. One that runs out of steps may have up to 50 meV left. The size correction (after Kumagai and Oba) uses a static permittivity of 7.2 to 8.1 by axis.", "Each charge's spin was chosen at a k-point that splits degenerate levels, and in PBEsol unless another came close there, so a higher one may be the true one. Only the nearest neighbours are listed, so longer bonds may be left out. The host's Ni may turn high-spin beside a defect, which wasn't sought, so lower states may have been missed.", "The remaining notes are on the crystal's structure and ground state.", "The gap of a halide in r²SCAN is typically 25 to 35% too narrow, by our tests."], "caution": "Some of these results are doubtful; see the notes after them.", "structure": {"cell": {"a": 7.32, "c": 6.966}, "sites": [["Ba", "3a", 0, 0, 0], ["Ni", "3b", 0, 0, 0.5], ["F", "18h", 0.1126, 0.8874, 0.6518]], "relaxed_in": "r²SCAN", "starting_structure": "a calculated one from the Materials Project"}, "values": {"stable_charges": null, "transition_levels": null, "formation_energy_with_fermi_level_at_valence_band_top_eV": null, "formation_energy_with_fermi_level_in_mid_gap_eV": null}, "ground_state": {"method": "r²SCAN", "program": "our DFT code", "energy_above_hull_meV_per_atom": 0, "magnetic_order": "none"}, "notes_on_the_results": {"notes": ["The band edges are HSE06's, by our DFT code, 4.1 eV apart. Aligned by the mean electrostatic potential, HSE06's valence-band top lies 1.29 eV below r²SCAN's, and its conduction-band bottom 0.69 eV above r²SCAN's, whose gap is 2.09 eV with the supercell's settings. Unless it is said below, a deep level stays put while those edges move, so its depth changes by that edge's shift.", "The defect's levels aren't settled, since at a charge of +2 the whole cell rearranged. Started from the same rearrangement, the perfect supercell gains nothing that matters in PBEsol, so the rearrangement is the defect's own, and reaches too far for this cell.", "The study goes on without counting those runs of the defect, so none of the numbers below is settled. As the Fermi level rises through the gap, the defect's charge goes from +1 to 0, then −1, then −2, then −4. (+1/0) lies 1.55 eV above the valence-band top and 2.52 eV below the conduction-band bottom. (0/−1) lies 2.77 eV above the valence-band top and 1.30 eV below the conduction-band bottom. (−1/−2) lies 3.51 eV above the valence-band top and 0.57 eV below the conduction-band bottom. (−2/−4) lies 4.06 eV above the valence-band top and 0.01 eV below the conduction-band bottom. It takes more than one electron at once (negative U), and there the charge −3 lies 0.16 eV higher.", "At a charge of −4, its 6 nearest F (at first 1.78 Å away) move about 0.4 Å outwards. At a charge of −2, one F atom nearby moves 2.1 Å, into the empty site, and then has 2 F at 1.68 Å. At a charge of −1, with one unpaired electron and 98% of the atoms' spin on two F, one F atom nearby moves 2.1 Å, into the empty site, and then has 2 F at 1.68 Å. At a charge of 0, with two unpaired electrons and 98% of the atoms' spin on three F, one F atom nearby moves 2.1 Å, into the empty site, and then has 2 F at 1.68 Å. At a charge of +1, with one unpaired electron and 97% of the atoms' spin on two F, one F atom nearby moves 1.7 Å, and then has 1 F at 1.47 Å, while 2 other F atoms move 0.9 to 1.4 Å, and 4 atoms have between them formed 2 F–F bonds of 1.43 to 1.47 Å.", "Formation energy, not settled: 5.34 eV with the Fermi level in mid-gap (3.79 eV at the valence-band top and 3.45 eV at the conduction-band bottom), under the conditions of growth that favour the defect most, with a chemical potential, counted from the element at 0 K, of −5.30 eV for Ni, in equilibrium with F₂ gas at 1000 K and 1 bar and solid BaF₂ from the Materials Project. Under the conditions that favour it least, it costs 0.91 eV more.", "At a charge of +1 the defect can capture an electron from the conduction-band bottom, which frees 2.52 eV. Its luminescence isn't settled, since the run at a charge of 0 with the atoms held didn't finish.", "At a charge of +2 and 0 at least one starting structure didn't settle, or rearranged the whole cell, and is left out. At a charge of −2 or above, the vacancy's holes can bond the anions around it in many ways. So further starting structures brought those anions together, or moved one towards the empty site. The most promising new structures, if any, were also relaxed in r²SCAN, and count where it finds them clearly lower. A still lower one isn't ruled out. That near the conduction-band bottom, and at so high a charge, (−2/−4) may not lie in the gap at all, given the error of the correction for the cell's size. Not every starting structure settled in the search for a distortion that traps a hole at a charge of −4, so a lower state at a charge of −3 may have been missed.", "These further numbers aren't settled. Another state at a charge of +2 isn't counted, since the whole cell rearranged. If it is counted, then by r²SCAN's own states, at +2, +1, 0, −1, −2, −3 and −4, the uncounted state at a charge of +2 misses being stable by 2.21 eV. A carrier in a wide orbital is counted from its band edge there, and moves with it from r²SCAN to HSE06. The energy of so spread a hole depends on the cell. At its one k-point, the perfect crystal's highest filled level lies 0.08 eV below the valence-band top. At a charge of −3 the search for a trapped hole found one that is bound by 3.27 eV, but its level reached the gap's other edge, where this method can't follow it. The distortion that traps the hole costs 0.44 eV, so that its light would peak at 0.37 eV.", "The remaining notes are on the crystal's structure and ground state.", "Learned potentials relaxed some other structures of this formula and put them higher, and DFT didn't calculate them, so one may still be lower."]}, "run_times": {"this_property": ["Our DFT code, r²SCAN single point (8 atoms, 100 k-points): 5 s on 4 vCPUs (AMD EPYC).", "Our DFT code, HSE06 single point with band energies (8 atoms, 5×5×5 k-mesh, bands at 1 k-point): 30 s on 16 vCPUs (AMD EPYC).", "Our DFT code, r²SCAN single point with band energies (8 atoms, 160 k-points, bands at 4 k-points): 6 s on 4 vCPUs (AMD EPYC).", "Our DFT code, r²SCAN DFPT Γ-point phonons, permittivity and Born charges with their ground state (8 atoms, 175 k-points, further k-points of its own for the field's response): 22 s on 16 vCPUs (AMD EPYC).", "pydefect, finite-size charge corrections, 51 runs: 1 to 4 s each on 4 vCPUs, summing to 1.9 min.", "Its runs, timed or not, include those on the perfect crystal, and any on an element, but not those behind its hull of competing phases."]}}